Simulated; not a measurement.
{"formula": "CsRb2AlBi2", "space_group": "Ibam", "property": "relaxed structure and formation energy", "method": {"name": "r²SCAN+rVV10", "program": "our DFT code"}, "notes": ["A learned potential took the relaxation's first steps, and DFT finished it. No distortion of lower symmetry was looked for, except any that an order of spins or orbitals brings, so the crystal may be unstable against one.", "The values with spin–orbit coupling rest on a further run, with no atom moved. All the others leave it out. In our tests on six compounds, our DFT code and VASP differed by 0.01 eV per atom on average in the coupling's effect on the formation energy.", "The hull is built from a list of measured and predicted phases of these elements, in the same method. Most of those were relaxed by a learned potential and then loosely by DFT, which in a few left the potential's cell as it was.", "Without spin–orbit coupling, which lowers free atoms of Tl, Pb, Bi and Po, the cohesive energy is too high.", "The formation energy is relative to bcc Cs, bcc Rb, fcc Al and rhombohedral Bi.", "Our list of phases has no other structure of this formula, so none was compared.", "Its two gaps alone don't show whether spin–orbit coupling has inverted the bands.", "Without spin–orbit coupling, the gap in r²SCAN+rVV10 of a compound of Pb, Bi or Po can be far wider than the real one, as it is in PbTe and Bi₂Te₃.", "With spin–orbit coupling a gap in r²SCAN+rVV10 is usually too narrow, unless the bands are inverted, so it needn't be nearer the real one than the gap without."], "caution": "Some of these results are doubtful; see the notes after them.", "structure": {"cell": {"a": 9.364, "b": 15.203, "c": 7.467}, "sites": [["Cs", "4a", 0, 0, 0.25], ["Rb", "8j", 0.1898, 0.325, 0], ["Al", "4b", 0.5, 0, 0.25], ["Bi", "8j", 0.1725, 0.5927, 0]], "relaxed_in": "r²SCAN+rVV10", "before_relaxation": {"source": "a calculated one from the Alexandria database", "space_group": "Ibam", "cell": {"a": 9.607, "b": 15.395, "c": 7.681}, "sites": [["Cs", "4a", 0, 0, 0.25], ["Rb", "8j", 0.1781, 0.322, 0], ["Al", "4b", 0.5, 0, 0.25], ["Bi", "8j", 0.1737, 0.5887, 0]]}}, "values": {"formation_energy_eV_per_atom": -0.448, "energy_above_hull_meV_per_atom": 22, "cohesive_energy_eV_per_atom": 2.33, "band_gap_eV": 0.35, "gap_is_direct": true, "least_direct_gap_eV": 0.35, "density_g_per_cm3": 4.68, "volume_Å3_per_atom": 44.29, "magnetic_order": "none", "formation_energy_with_spin_orbit_eV_per_atom": -0.436, "band_gap_with_spin_orbit_eV": 0.17, "least_direct_gap_with_spin_orbit_eV": 0.2, "dimensions_of_bonding": 3, "is_polar": false, "nearest_neighbours_Å": {"Al–Bi": 2.84, "Rb–Bi": 3.62, "Cs–Cs": 3.73}, "neighbours": {"Cs": "2 Cs at 3.73 Å, 4 Bi at 3.86 Å and 4 Rb at 4.36 Å", "Rb": "5 Bi at 3.62 to 4.07 Å, 2 Al at 3.70 Å, 2 Cs at 4.36 Å and 2 Rb at 4.52 Å", "Al": "4 Bi at 2.84 Å and 4 Rb at 3.70 Å", "Bi": "2 Al at 2.84 Å (82° apart), 5 Rb at 3.62 to 4.07 Å and 2 Cs at 3.86 Å"}, "shortest_distances_of_other_pairs_Å": {"Al–Al": 3.73}, "lowest_mixture_of_other_formulas": [{"formula": "Rb6AlBi3", "space_group": "P2_1/m", "share_of_atoms": 0.556, "formation_energy_eV_per_atom": -0.492, "structure_is_by_analogy": true}, {"formula": "Cs3Al2Bi3", "space_group": "P2_1/m", "share_of_atoms": 0.444, "formation_energy_eV_per_atom": -0.442, "structure_is_by_analogy": true}], "energy_above_that_mixture_meV_per_atom": 22}, "notes_on_the_results": {"notes": ["With a gap as narrow as this crystal's, r²SCAN+rVV10 can put the wrong valley lowest, as it does in Ge.", "No moments survive from a start with parallel spins.", "The band gap is direct, at Γ."], "on_the_method": {"known_error": "On compounds with a large volume per atom in our tests, it missed measured formation enthalpies by 0.06 eV per atom and volumes by 1.7% on average. Its competing phases and elements may have used any of our builds. Put on one zero, their energies agreed within 0.13 meV per atom in nine of ten, but about one magnetic run in fifty ended in another state."}}, "run_times": {"relaxation_and_ground_state": ["The learned potential PET-MAD, first guess at the structure, which DFT may not use (12 atoms): 8 s on 4 vCPUs (AMD EPYC).", "Our DFT code, r²SCAN+rVV10 single point, 4 runs (12 atoms): from 10 s (24 k-points, light settings) to 28 s (3×3×3 k-mesh, spin-polarised) on 4 vCPUs (Intel Xeon), summing to 73 s.", "Our DFT code, r²SCAN+rVV10 relaxation, 2 runs (12 atoms): 6 s (32 k-points, 6 steps) and 18 s (75 k-points, 2 steps) on 16 vCPUs.", "Our DFT code, r²SCAN+rVV10 single point with band energies, 2 runs (12 atoms, 48 k-points): 8 s (bands at 15 k-points) and 28 s (bands at 65 k-points) on 16 vCPUs (Intel Xeon).", "Our DFT code, r²SCAN+rVV10 single point with band energies (12 atoms, 48 k-points, bands at 6 k-points): 20 s on 4 vCPUs (Intel Xeon).", "Our DFT code, r²SCAN+rVV10+SOC single point with band energies, 2 runs (12 atoms, 24 k-points): 7 s (bands at 9 k-points) and 17 s (with a search for the band edges over many further k-points) on 16 vCPUs (AMD EPYC).", "Together these used 29 vCPU-minutes."]}}